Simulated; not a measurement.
{"formula": "MgRhAl5", "space_group": "P4/mmm", "property": "relaxed structure and formation energy", "method": {"name": "r²SCAN", "program": "dft", "known_error": "On alloys and other crystals with few anions or none in our tests, it missed measured formation enthalpies by 0.05 eV per atom and volumes by 1.5% on average. Its competing phases and elements may have used any of our builds. Put on one zero, their energies agreed within 0.13 meV per atom in nine of ten, but about one magnetic run in fifty ended in another state."}, "notes": ["A learned potential took the relaxation's first steps, and DFT finished it. No distortion of lower symmetry was looked for, except any that an order of spins or orbitals brings, so the crystal may be unstable against one.", "The hull is built from a list of measured and predicted phases of these elements, in the same method. Most of those were relaxed by a learned potential and then loosely by DFT, which in a few left the potential's cell as it was.", "In our tests the cohesive energies of 22 transition metals missed by 0.4 eV per atom on average, and a compound carries its elements' errors in proportion.", "The states at the Fermi level are averaged over about 0.1 eV.", "A label such as Al1 counts that element's sites, in the structure's order.", "The formation energy is relative to hcp Mg, fcc Rh and fcc Al.", "Our list of phases has no other structure of this formula, so none was compared."], "values": {"formation_energy_eV_per_atom": -0.365, "energy_above_hull_meV_per_atom": 45, "cohesive_energy_eV_per_atom": 3.95, "band_gap_eV": 0.0, "states_at_fermi_level_per_eV_per_atom": 0.31, "unenhanced_sommerfeld_coefficient_mJ_per_K2_per_mol_of_atoms": 0.72, "density_g_per_cm3": 3.7, "volume_Å3_per_atom": 16.82, "magnetic_order": "none", "dimensions_of_bonding": 3, "is_polar": false, "nearest_neighbours_Å": {"Rh–Al": 2.51, "Al–Al": 2.71, "Mg–Al": 2.86}, "neighbours": {"Mg": "12 Al (8 at 2.86 and 4 at 3.00 Å)", "Rh": "8 Al at 2.51 Å [cube]", "Al1": "8 Al at 2.86 Å and 4 Mg at 3.00 Å [cuboctahedron]", "Al2": "2 Rh at 2.51 Å, 7 Al (1 at 2.71, 2 at 2.86 and 4 at 3.00 Å) and 2 Mg at 2.86 Å"}, "shortest_distances_of_other_pairs_Å": {"Mg–Rh": 3.28}, "lowest_mixture_of_other_formulas": [{"formula": "Rh2Al9", "space_group": "P2_1/c", "share_of_atoms": 0.72, "formation_energy_eV_per_atom": -0.517, "structure_is_from": "the Materials Project"}, {"formula": "Mg3Al2", "space_group": "P4_132", "share_of_atoms": 0.238, "formation_energy_eV_per_atom": -0.018, "structure_is_from": "OQMD"}, {"formula": "Rh2Al5", "space_group": "P6_3/mmc", "share_of_atoms": 0.042, "formation_energy_eV_per_atom": -0.797, "structure_is_from": "the Materials Project"}], "energy_above_that_mixture_meV_per_atom": 45}, "structure": {"cell": {"a": 4.236, "c": 6.563}, "sites": [["Mg", "1a", 0, 0, 0], ["Rh", "1b", 0, 0, 0.5], ["Al", "1c", 0.5, 0.5, 0], ["Al", "4i", 0, 0.5, 0.2936]], "relaxed_in": "r²SCAN", "before_relaxation": {"source": "a guess, made by putting other elements into a known structure and scaling its cell", "space_group": "P4/mmm", "cell": {"a": 4.25, "c": 6.9}, "sites": [["Mg", "1a", 0, 0, 0], ["Rh", "1b", 0, 0, 0.5], ["Al", "1c", 0.5, 0.5, 0], ["Al", "4i", 0, 0.5, 0.3022]]}}, "notes_on_the_results": {"notes": ["No lower state came from starting with parallel or opposed spins."]}, "run_times": {"relaxation_and_ground_state": ["The learned potential PET-MAD, first guess at the structure, which DFT may not use (7 atoms): 14 s on 4 vCPUs (AMD EPYC).", "r²SCAN single point, 10 runs: from 3 s (7 atoms, 294 k-points, light settings) to 11 s (14 atoms, 144 k-points, spin-polarised, light settings) on 4 vCPUs (AMD EPYC), summing to 77 s.", "r²SCAN relaxation (7 atoms, 288 k-points, 6 steps): 7 s on 4 vCPUs (AMD EPYC).", "r²SCAN single point with band energies (7 atoms, 384 k-points, bands at 186 k-points): 10 s on 4 vCPUs (AMD EPYC).", "Together these used 7.2 vCPU-minutes."]}}